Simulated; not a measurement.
{"material": "amorphous Ge₈₁Al₁₂Ti₇ oxide", "family": "optical oxide films and glasses", "design": {"base": "Ge", "second": "Al", "second_percent": 12, "third": "Ti", "third_percent": 7, "fourth": null, "fourth_percent": 0}, "nominal_atomic_percent": {"Al": 4.08, "Ge": 27.55, "O": 65.99, "Ti": 2.38}, "method": "One cell of this glass, which learned potentials quenched from the melt and DFT then relaxed. One cell's values scatter about the glass's. Springs kept the hot anions from pairing. So fast a quench leaves more disorder than a real glass has, and the composition may really crystallise or unmix. VASP then calculated the cells in r²SCAN+rVV10 at one k-point, without spin. A cell counts as relaxed if no force is over 0.15 eV/Å. A learned potential proposes how the ions follow a strain or a field, and directions in which it slides are pinned. That can leave one cell's modulus a fifth too high. The moduli are Voigt's averages, an upper bound. Neighbours are counted within 1.32 times the cation's usual distance to its three nearest anions, and their means are over the cations. The mean bond length averages each kind of bond's median. The formation energy is from the elements' crystals and molecules, whose runs had their own cutoff and k-meshes, with no correction. The electrons' responses are plain r²SCAN's. The spectrum is of independent electrons on a finer mesh, with the empty bands raised by HSE06's shift. Tauc's line is fitted where α is 30,000 to 200,000 per cm, and no gap is given where it ends well below the cells' lowest transitions. The index is at 633 nm, from ε∞ in a finite field, with that spectrum's dispersion.", "check_against_measurements": {"summary": "Against measurements on dense films and bulk glasses of oxides and oxynitrides, this method's mean error, and its root-mean-square error in a change, were: density 1% low and 5% (45 cases); Young's modulus 18% low and 21% (29 cases); index 1% high and 3% (34 cases); dielectric constant κ 3% low and 37% (76 cases); Tauc gap 13% low and 23% (31 cases, and 1 with no value). Over amorphous materials of all sorts, they were 1% high and 2% for 50 bond lengths, and 1% high and 13% for 53 coordination numbers. No formation energy or thermal conductivity was compared.", "properties": {"density": {"bar": "met", "least_change_taken_as_resolved": "12%"}, "Young's modulus": {"bar": "missed, with an error in a change of 21% (23% among films), against a bar of 11% and 64% for predicting no change", "least_change_taken_as_resolved": "26%"}, "refractive index": {"bar": "missed, with an error in a change of 4.1% among films, against a bar of 3.5% and 19% for predicting no change", "least_change_taken_as_resolved": "7%"}, "dielectric constant κ": {"bar": "missed, with an error in a change of 37% (45% among films), against a bar of 15% and 90% for predicting no change", "least_change_taken_as_resolved": "57%"}, "Tauc gap": {"bar": "missed, with an error in a change of 23%, against a bar of 9% and 39% for predicting no change", "least_change_taken_as_resolved": "26%"}, "mean bond length": {"bar": "missed, with an error in a change of 2.7% among films, against a bar of 2% and 22% for predicting no change", "least_change_taken_as_resolved": "4%"}, "mean coordination number": {"bar": "missed, with an error in a change of 13% (15% among films), against a bar of 10% and 69% for predicting no change", "least_change_taken_as_resolved": "17%"}}}, "atoms_in_the_cell": {"Al": 4, "Ge": 28, "O": 66, "Ti": 2}, "density_g_per_cm3": 3.916, "youngs_modulus_gpa": 52.475, "mean_coordination": 4.176, "mean_bond_length_angstrom": 1.768, "formation_energy_ev_per_atom": -1.948, "bulk_modulus_gpa": 27.027, "shear_modulus_gpa": 22.303, "failures": [], "structure_from_the_learned_potential": {"cubic_cell_side_angstrom": 11.23, "positions_angstrom": {"Al": [[0.425, 3.073, 10.657], [4.478, 2.807, 1.239], [8.562, 0.554, 4.171], [7.208, 3.484, 0.709]], "Ge": [[10.002, 2.486, 2.067], [6.448, 7.762, 9.905], [11.014, 5.462, 8.654], [5.137, 10.51, 2.614], [2.194, 0.601, 9.949], [5.147, 3.699, 6.775], [5.243, 1.683, 9.523], [8.038, 5.64, 2.866], [11.152, 8.358, 9.33], [5.736, 7.581, 1.8], [9.655, 1.413, 6.819], [0.737, 6.514, 5.923], [4.302, 9.588, 5.483], [0.416, 1.244, 4.544], [0.451, 10.708, 7.48], [7.433, 5.873, 7.515], [8.938, 9.183, 0.013], [8.802, 3.546, 8.961], [9.148, 8.442, 3.273], [2.885, 8.415, 1.627], [7.078, 8.445, 5.822], [2.861, 5.786, 7.865], [6.482, 3.172, 3.934], [2.255, 0.382, 1.836], [5.86, 10.238, 8.093], [0.768, 4.181, 3.685], [2.242, 5.048, 1.072], [2.882, 7.551, 10.264]], "O": [[0.701, 4.924, 5.229], [10.421, 4.0, 2.847], [5.812, 7.029, 0.138], [1.854, 10.856, 8.521], [2.319, 6.784, 0.571], [10.573, 9.351, 10.645], [7.278, 1.688, 4.157], [1.496, 4.98, 8.617], [4.125, 7.555, 2.503], [7.663, 4.456, 4.115], [5.641, 2.525, 11.076], [1.877, 5.166, 2.778], [4.802, 2.687, 8.166], [7.887, 6.955, 6.254], [8.164, 10.754, 11.185], [4.473, 10.444, 7.022], [10.929, 9.133, 7.758], [1.388, 8.633, 2.42], [3.475, 8.874, 0.007], [5.908, 3.344, 2.217], [10.629, 6.743, 9.783], [2.716, 9.316, 4.902], [3.844, 4.826, 6.831], [1.251, 0.089, 3.272], [1.599, 2.189, 9.791], [0.68, 10.967, 5.686], [10.1, 1.321, 3.454], [2.254, 6.933, 6.703], [1.625, 11.145, 0.271], [10.737, 6.289, 7.139], [1.651, 8.176, 9.25], [9.331, 6.681, 3.467], [5.452, 9.098, 9.374], [8.219, 10.879, 2.701], [5.145, 3.162, 5.098], [10.867, 2.235, 5.839], [5.719, 0.658, 1.734], [5.352, 8.168, 5.586], [10.884, 2.087, 0.661], [10.549, 3.805, 9.359], [3.753, 4.319, 0.757], [7.201, 9.576, 7.169], [8.944, 0.216, 5.808], [8.825, 5.213, 8.369], [6.103, 9.303, 1.792], [3.439, 10.249, 2.151], [8.302, 2.206, 1.512], [10.549, 0.647, 8.115], [8.127, 8.196, 10.042], [6.348, 6.543, 8.675], [5.175, 10.647, 4.332], [0.371, 7.823, 4.904], [7.833, 3.282, 10.294], [3.94, 0.659, 10.07], [8.038, 4.918, 1.291], [8.54, 2.462, 7.645], [7.868, 9.008, 4.388], [6.626, 6.703, 2.963], [8.752, 8.367, 1.538], [1.401, 2.561, 3.891], [3.179, 1.812, 1.797], [3.764, 6.482, 9.221], [6.722, 4.404, 6.955], [6.379, 0.506, 8.865], [0.877, 4.524, 0.205], [10.398, 9.593, 3.59]], "Ti": [[7.533, 0.447, 1.358], [0.984, 9.32, 4.093]]}}, "structure_relaxed_by_dft": {"cubic_cell_side_angstrom": 11.177, "positions_angstrom": {"Al": [[0.456, 3.031, 10.604], [4.474, 2.808, 1.28], [8.568, 0.42, 4.109], [7.165, 3.526, 0.713]], "Ge": [[9.965, 2.473, 2.053], [6.421, 7.658, 9.875], [10.892, 5.423, 8.608], [5.131, 10.443, 2.604], [2.201, 0.563, 9.908], [5.132, 3.651, 6.748], [5.23, 1.66, 9.511], [8.036, 5.62, 2.895], [11.066, 8.271, 9.232], [5.692, 7.493, 1.823], [9.575, 1.376, 6.786], [0.7, 6.586, 5.91], [4.28, 9.547, 5.473], [0.414, 1.291, 4.547], [0.449, 10.67, 7.457], [7.44, 5.829, 7.43], [8.907, 9.147, 11.168], [8.747, 3.481, 8.915], [9.135, 8.446, 3.254], [2.844, 8.38, 1.604], [7.057, 8.429, 5.784], [2.814, 5.73, 7.79], [6.519, 3.108, 3.94], [2.246, 0.387, 1.825], [5.836, 10.165, 8.092], [0.709, 4.236, 3.703], [2.237, 5.051, 1.106], [2.861, 7.517, 10.182]], "O": [[0.525, 4.986, 5.239], [10.339, 4.009, 2.819], [5.761, 6.929, 0.156], [1.869, 10.77, 8.478], [2.277, 6.778, 0.563], [10.532, 9.319, 10.541], [7.31, 1.611, 4.093], [1.422, 4.905, 8.481], [4.067, 7.497, 2.499], [7.691, 4.404, 4.132], [5.616, 2.505, 11.062], [1.825, 5.226, 2.804], [4.781, 2.67, 8.162], [7.868, 6.92, 6.169], [8.099, 10.705, 11.054], [4.448, 10.394, 7.019], [10.847, 9.106, 7.682], [1.346, 8.642, 2.406], [3.444, 8.849, 11.155], [5.918, 3.329, 2.235], [10.564, 6.673, 9.801], [2.694, 9.282, 4.879], [3.814, 4.764, 6.763], [1.27, 0.138, 3.283], [1.637, 2.164, 9.729], [0.706, 10.963, 5.67], [10.065, 1.307, 3.432], [2.285, 6.905, 6.603], [1.606, 11.06, 0.275], [10.714, 6.474, 7.201], [1.624, 8.089, 9.142], [9.319, 6.687, 3.487], [5.406, 8.981, 9.328], [8.195, 10.826, 2.567], [5.165, 3.062, 5.089], [10.762, 2.263, 5.826], [5.68, 0.649, 1.716], [5.33, 8.12, 5.56], [10.896, 2.044, 0.682], [10.481, 3.73, 9.352], [3.777, 4.351, 0.847], [7.189, 9.507, 7.174], [8.921, 0.149, 5.775], [8.881, 5.115, 8.201], [6.073, 9.216, 1.784], [3.425, 10.197, 2.144], [8.286, 2.228, 1.431], [10.508, 0.674, 8.1], [8.093, 8.124, 9.994], [6.375, 6.417, 8.656], [5.162, 10.605, 4.326], [0.298, 7.888, 4.892], [7.691, 3.411, 10.205], [3.948, 0.602, 10.049], [8.009, 4.947, 1.297], [8.42, 2.362, 7.645], [7.843, 9.052, 4.359], [6.594, 6.656, 3.017], [8.753, 8.331, 1.521], [1.389, 2.63, 3.917], [3.141, 1.837, 1.784], [3.726, 6.395, 9.168], [6.717, 4.35, 6.906], [6.374, 0.483, 8.861], [0.919, 4.481, 0.195], [10.321, 9.677, 3.582]], "Ti": [[7.481, 0.486, 1.264], [0.98, 9.354, 4.075]]}}, "run_times": ["melt and quench on the learned potential PET-MAD-S 1.6 (with VASP's single points, to correct its pressure), 6 runs (97 to 100 atoms): 3,890 to 18,913 s each on 4 vCPUs (AMD EPYC, Intel Xeon).", "r²SCAN+rVV10 relaxation in VASP, 6 runs (97 to 100 atoms): 973 to 2,611 s each on 16 vCPUs (AMD EPYC, Intel Xeon).", "r²SCAN response to a field in VASP, 4 runs (100 atoms): 1,407 to 3,068 s each on 16 vCPUs (AMD EPYC, Intel Xeon).", "r²SCAN response to a field in VASP (again, by damped steps, as the Born charges had missed their sum rule), 2 runs (100 atoms): 3,351 to 4,932 s each on 16 vCPUs (AMD EPYC).", "r²SCAN+rVV10 force constants in VASP, 4 runs (100 atoms): 1,453 to 2,046 s each on 16 vCPUs (AMD EPYC, Intel Xeon).", "r²SCAN+rVV10 elastic constants in VASP, 6 runs (97 to 100 atoms): 1,762 to 3,592 s each on 16 vCPUs (AMD EPYC, Intel Xeon).", "HSE06 levels in VASP, 4 runs (100 atoms): 287 to 363 s each on 16 vCPUs (AMD EPYC, Intel Xeon).", "r²SCAN optical spectrum in VASP, 4 runs (100 atoms): 975 to 1,537 s each on 16 vCPUs (AMD EPYC)."]}